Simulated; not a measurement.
{"formula": "Zr2Pt9Sb", "space_group": "P4/mmm", "property": "Bader charges", "method": {"name": "r²SCAN, with Bader's analysis of the density", "program": "our DFT code", "known_error": "In our tests on over 100 crystals, our DFT code's and VASP's mean charges of an element differed by 0.01 e in the median, and by about 0.3 e at most, in perchlorates, where our DFT code's match a calculation with all the electrons."}, "notes": ["Sites are numbered by element in the order of the structure's list, and are given only where an element's atoms differ by 0.05 e or more.", "A Bader charge is not an oxidation state: in a salt it's usually smaller, and in an alloy it also counts how the atoms share the space.", "Our own script averages the atoms' charges, and gives any maximum of the density on a bond between two like atoms of a non-metal or metalloid to those atoms.", "Electrons between the atoms, as in an electride, count as an atom's unless the density has a maximum there.", "The values leave out spin–orbit coupling."], "structure": {"cell": {"a": 4.026, "c": 12.156}, "sites": [["Zr", "2g", 0, 0, 0.3348], ["Pt", "1c", 0.5, 0.5, 0], ["Pt", "2e", 0, 0.5, 0.5], ["Pt", "2h", 0.5, 0.5, 0.3348], ["Pt", "4i", 0, 0.5, 0.1725], ["Sb", "1a", 0, 0, 0]], "relaxed_in": "r²SCAN", "starting_structure": "a calculated one from the Alexandria database"}, "values": {"mean_charges_e": {"Zr": 1.97, "Pt": -0.54, "Sb": 0.9}, "charges_of_unlike_sites_e": {"Pt1": -0.41, "Pt2": -0.65, "Pt3": -0.59, "Pt4": -0.49}, "mean_basin_volumes_Å3": {"Zr": 11.4, "Pt": 17.6, "Sb": 15.9}}, "ground_state": {"method": "r²SCAN", "program": "our DFT code", "energy_above_hull_meV_per_atom": 50, "magnetic_order": "none"}, "run_times": {"this_property": ["Our DFT code, r²SCAN single point with Bader charges (12 atoms, 432 k-points): 30 s on 4 vCPUs (AMD EPYC)."]}}